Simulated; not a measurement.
{"property": "capture of carriers at a defect's level", "host": "β-Si₃N₄", "formula": "Si3N4", "space_group": "P6_3/m", "defect": "Hf on a site of Si next to Si on a site of N", "symbol": "Hf_Si–Si_N", "level": "(-1/-2)", "lies_on": "site 2 of N's 2 kinds (3 Si at a mean 1.74 Å in the crystal)", "series": ["Capture at the levels of Hf_Si–Si_N in β-Si₃N₄", "Capture at the (-1/-2) level of Hf_Si in β-Si₃N₄, alone and with a neighbouring defect", "Capture at the (-1/-2) level of Si_N in β-Si₃N₄, alone and with a neighbouring defect"], "method": "Every value is calculated by DFT, and not measured, in our plane-wave PAW DFT code. Each is under its method's name: the screened hybrid HSE06; DD-r²SCAN, which is r²SCAN with a share of 1/ε∞ = 0.248 of unscreened exact exchange; the middle-range hybrid HISS; or plain r²SCAN, whose gap is too narrow. The cell has 168 sites, on r²SCAN's lattice, with one mean-value k-point and smooth cutoffs centred on 480 eV (HSE06 and HISS) and 510 eV (DD-r²SCAN and r²SCAN). Each charge's start came from a search of many sites, shapes and spins in r²SCAN and HSE06, on an earlier build. HSE06 relaxed those starts. To find two states that a downhill path joins, one charge's structure is then given the other charge and relaxed. Each method relaxed both states at those spins, and followed each along the line through the minima, with closed shells kept unpolarised. Lower electronic states were searched for at both minima's structures, and not at the other points. The points take a looser SCF tolerance than the default, which moved a test's energy by under 0.2 meV. Where the carrier leaves its orbital on the defect, the difference of the two curves is extended as a straight line. Levels have Kumagai and Oba's correction (Phys. Rev. B 89, 195205), and count from that method's own band edges. The ions beyond the cell are added, as a second vibration that a point charge displaces, to the relaxation energies, Huang–Rhys factors, light, barriers and cross-sections. Cross-sections follow Alkauskas, Yan and Van de Walle (Phys. Rev. B 90, 075202), on each method's anharmonic curves. All take HSE06's electron–phonon coupling with the bands within 26 meV of the edge, uncorrected for the cell's charge, and a point charge's Sommerfeld factor at HSE06's harmonic mean mass. That analysis is by our own code. There is no spin–orbit coupling, dispersion term, vibrational entropy or narrowing of the gap by vibrations.", "lab_check": {"result": "This kind missed most of the marks that were set before it was compared with measurements. Only its levels passed. The figures are HSE06's, mostly for Si, Ge and GaN, and no gate oxide or silicon nitride was checked.", "levels": "Passed in HSE06 and DD-r²SCAN, and missed in the other two. 55 of 57 were found, and missed by 0.13 eV on average (10% of the gap), and by up to 0.67. DD-r²SCAN's missed by 0.13, HISS's by 0.18 and r²SCAN's by 0.28. Differences within a host missed by 0.14 eV, which is 90% of their mean size, though those over 0.2 eV had the right sign in 93% of pairs. The only three in oxides (Ga₂O₃ and ZnO) were all about 0.4 eV too shallow (34 to 71% of their depth). HSE06's gaps of GaN and AlN are 8% too narrow, and the other hybrids' 5 to 16% too wide. Oxides' gaps may be further off.", "relaxation_energies": "Missed. 20 were too large by 0.17 eV on average (53% of the measured mean), as an offset and not a factor, and the other hybrids' were larger still. In GaN about 0.07 eV of that comes from how the measured ones are defined. Changes within a host were good to 28%, and those over 0.1 eV had the right sign in 96% of pairs. Ten phonon energies were 37% too low, largely as they leave out the ions beyond the cell.", "light": "Missed. All 16 energies were too low, by 0.45 eV on average (17%; DD-r²SCAN's missed by 12% and HISS's by 11%) and by up to 1.3 in ZnO, though changes over 0.2 eV within a host all had the right sign. Ten widths in GaN were within 11% on average, but their order was unreliable.", "cross_sections": "Missed badly. 30 of 44 got a value. The 16 that release under three times their relaxation energy were off by a median factor of 10, and by up to 10⁵. The other 14 were off by a median factor of about 6,000, and by up to 10¹⁰ or more, nearly all too low, as were all 7 at attractive centres.", "barriers": "Missed. The cross-sections' own had a value for only 11, which missed by 0.02 eV on average, or as much as their size. Of the 16 classical barriers on the curves, 8 were under 0.1 eV, and the rest were 0.12 to 2.3 eV. So a high barrier or a small cross-section here doesn't show that the real capture is slow."}, "known_error": "A random sample, of 69 levels of 25 defects, was repeated in HSE06 in a cell about twice as large, at one k-point. In gaps over 2 eV the levels moved by 0.3% of the gap on average, the relaxation energies by 1.5% of their mean and the barriers by 5% of theirs. In narrower gaps those were 1.3%, 7% and 27%, the last mostly in a few cases. Cross-sections typically moved under twofold, but at worst by over 10⁵ (in Ge). By the later, fuller set of those repeats, about one in nine distances between the minima, and one in seven Huang–Rhys factors, moved by 10% or more. Searching 26 crossings in all coordinates changed their barriers by about 20% of their mean, and lowered 5 by over 0.1 eV. In a small cell, VASP's HSE06 repeated 172 sums of the two relaxation energies to 0.3% of their mean in the wider gaps, and to 0.5% in the narrower. In one more it ended in another electronic state, and was 55% higher. A barrier that rests on an extended curve is rough. Searching 61 defects again, with three times the random moves, found a lower state at 7 of their 183 stable charges (4%).", "definitions": "Q is the mass-weighted distance along the straight line from the higher charge's minimum (x = 0) to the lower's (x = 1). A charge's relaxation energy is its energy at the other's structure above its own minimum. Its phonon energy is from the cell's curvature along Q about that minimum, and its Huang–Rhys factor counts the phonons in its relaxation. A barrier on the curves is the least classical energy at which the two states meet, with the carrier at its band's edge. Tunnelling or a crossing off the line can make a real activation energy far lower, and a repulsive centre's field adds to it. Marcus's is (released − λ)²/4λ, for the mean relaxation energy λ, where the two are within twofold. A capture is inverted if it releases more than the final charge's relaxation energy. Light's energies are vertical ones, between the level and that band's edge. They're given where they lie in the gap and both charges keep the carrier on the defect, and don't show that it glows. A width is at half height, for a Gaussian. It takes one vibration along the line for all those in the cell, and so is narrower than they would give wherever soft and stiff ones both take part. A cross-section is for direct capture by many phonons alone, into one final structure, and is the coefficient over √(3kT/m), with the density-of-states mass. It leaves out capture through excited or hydrogen-like states, other vibrations, Auger capture and light, so a real one can be far larger. The carrier is taken to be in its band, though many oxides trap holes by themselves. A host's atom between the sites, with an empty site beside it, has sometimes just swung aside by about 1 Å, with its bonds whole. A small v is a vacancy.", "notes_with_values_in_HSE06_unless_they_name_another_method": ["Some of these results are doubtful; see the notes after them."], "band_gap_eV": {"HSE06": 5.77, "DD-r²SCAN": 6.95, "HISS": 6.62, "r²SCAN": 4.99}, "level_above_valence_band_eV": {"HSE06": 4.64, "DD-r²SCAN": 5.23, "HISS": 5.25, "r²SCAN": 3.99}, "distance_between_the_minima_u½Å": {"HSE06": 1.62, "DD-r²SCAN": 1.75, "HISS": 1.77, "r²SCAN": 1.57}, "longest_move_of_an_atom_Å": {"HSE06": 0.15, "DD-r²SCAN": 0.16, "HISS": 0.16, "r²SCAN": 0.14}, "part_of_each_relaxation_energy_from_ions_beyond_the_cell_eV": 0.21, "states": [{"charge": -1, "net_spin_μB": 0, "structure_in_HSE06": "One Hf lies 0.41 Å from a 4-fold site of Si, with 4 N at 2.03 to 2.86 Å and 1 Si at 2.60 Å. One Si lies between the sites, with 3 N at 2.15 to 2.76 Å, 2 Si at 2.32 to 2.41 Å and 1 Hf at 2.73 Å. A 3-fold site of N is empty, 1.36 Å from the Hf and 1.88 Å from the Si. Those two atoms are 2.73 Å apart.", "relaxation_energy_eV": {"HSE06": 0.68, "DD-r²SCAN": 0.73, "HISS": 0.75, "r²SCAN": 0.65}, "phonon_energy_meV": {"HSE06": 39, "DD-r²SCAN": 39, "HISS": 39, "r²SCAN": 40}, "Huang_Rhys_factor": {"HSE06": 14.0, "DD-r²SCAN": 15.0, "HISS": 16.0, "r²SCAN": 13.0}}, {"charge": -2, "net_spin_μB": 1, "structure_in_HSE06": "One Hf lies 0.42 Å from a 4-fold site of Si, with 4 N at 2.07 to 2.93 Å and 2 Si at 2.57 to 2.65 Å. One Si lies between the sites, with 3 N at 2.21 to 2.79 Å, 3 Si at 2.39 to 2.82 Å and 1 Hf at 2.78 Å. A 3-fold site of N is empty, 1.34 Å from the Hf and 2.02 Å from the Si. Those two atoms are 2.78 Å apart.", "relaxation_energy_eV": {"HSE06": 0.64, "DD-r²SCAN": 0.68, "HISS": 0.71, "r²SCAN": 0.61}, "phonon_energy_meV": {"HSE06": 39, "DD-r²SCAN": 38, "HISS": 39, "r²SCAN": 39}, "Huang_Rhys_factor": {"HSE06": 13.0, "DD-r²SCAN": 14.0, "HISS": 14.0, "r²SCAN": 12.0}}], "electron_capture": {"reaction": "Hf_Si–Si_N(-1) + e⁻ → Hf_Si–Si_N(-2)", "centre": "repulsive", "energy_released_eV": {"HSE06": 1.13, "DD-r²SCAN": 1.72, "HISS": 1.37, "r²SCAN": 1.0}, "barrier_rests_on_an_extended_curve_in": "DD-r²SCAN", "barrier_on_the_curves_eV": {"r²SCAN": 0.08}, "Marcus's_barrier_eV": {"HSE06": 0.08, "DD-r²SCAN": 0.36, "HISS": 0.14, "r²SCAN": 0.05}, "emitted_light_eV": {"HSE06": 0.49, "DD-r²SCAN": 1.04, "HISS": 0.66, "r²SCAN": 0.39}, "its_width_at_0_K_eV": {"DD-r²SCAN": 0.47, "HISS": 0.47}, "absorbed_light_that_frees_the_carrier_eV": {"HSE06": 1.81, "DD-r²SCAN": 2.45, "HISS": 2.12, "r²SCAN": 1.65}, "doubts_on_the_cross_section": "With the coupling at Hf_Si–Si_N(-1) instead, HSE06 gives 5.8e-24 cm².", "direct_multiphonon_cross_section_at_300_K_cm²": {"HSE06": 5.6e-20, "DD-r²SCAN": 2.3e-22, "HISS": 1.5e-20, "r²SCAN": 1.1e-19}, "its_range_among_the_hybrids_in_decades": 2.4, "in_HSE06": {"coupling_eV_per_u½Å": 0.0063, "coupling_taken_at": "Hf_Si–Si_N(-2)", "Sommerfeld_factor_at_300_K": 0.0019, "coefficient_at_300_K_cm³_per_s": 7.7e-13, "cross_section_cm²": {"150 K": 6.8e-21, "450 K": 1.7e-19}, "its_activation_energy_near_300_K_eV": 0.07}}, "hole_capture": {"reaction": "Hf_Si–Si_N(-2) + h⁺ → Hf_Si–Si_N(-1)", "centre": "attractive", "energy_released_eV": {"HSE06": 4.64, "DD-r²SCAN": 5.23, "HISS": 5.25, "r²SCAN": 3.99}, "barrier_rests_on_an_extended_curve_in": "HSE06, DD-r²SCAN, HISS and r²SCAN", "barrier_on_the_curves_eV": {"HSE06": "over 2.5", "DD-r²SCAN": "over 2.5", "HISS": "over 2.5", "r²SCAN": "over 2.5"}, "Marcus's_barrier_eV": {"HSE06": "over 2.5", "DD-r²SCAN": "over 2.5", "HISS": "over 2.5", "r²SCAN": "over 2.5"}, "emitted_light_eV": {"HSE06": 3.96, "DD-r²SCAN": 4.5, "HISS": 4.51, "r²SCAN": 3.34}, "its_width_at_0_K_eV": {"HSE06": 0.5, "DD-r²SCAN": 0.5, "HISS": 0.51, "r²SCAN": 0.49}, "absorbed_light_that_frees_the_carrier_eV": {"HSE06": 5.27, "DD-r²SCAN": 5.91, "HISS": 5.96, "r²SCAN": 4.6}, "doubts_on_the_cross_section": "In HSE06 the capture releases over three times its relaxation energy, where one vibration gives far too little, and other routes usually take over. An attractive centre often captures much faster through its hydrogen-like states.", "direct_multiphonon_cross_section_at_300_K_cm²": {"HSE06": "under 1e-24", "DD-r²SCAN": "under 1e-24", "HISS": "under 1e-24", "r²SCAN": "under 1e-24"}, "in_HSE06": {"coupling_eV_per_u½Å": 0.027, "coupling_taken_at": "Hf_Si–Si_N(-1)", "Sommerfeld_factor_at_300_K": 41.0}}, "agreement_between_methods": {"the_level_lies": {"in the gap's upper half": "HSE06, DD-r²SCAN, HISS and r²SCAN"}, "the_lower_barrier_on_the_curves_is": {"the electron's": "HSE06, DD-r²SCAN, HISS and r²SCAN"}, "the_electron's_capture_is": {"inverted": "HSE06, DD-r²SCAN, HISS and r²SCAN"}, "the_hole's_capture_is": {"inverted": "HSE06, DD-r²SCAN, HISS and r²SCAN"}, "range_of_λ_among_the_hybrids_as_percent_of_its_mean": 10}, "atoms_in_HSE06": {"orbital_that_takes_the_carrier": "By Löwdin's projections at x = 0.5 and one k-point, which can make like atoms differ, it has 29% on Si1 (mostly p), 28% on Hf1 (mostly d) and 12% on Si3 (mostly p), and 2% on the half of the atoms that is furthest from the defect.", "bonds_and_near_distances_that_change_most_Å_from_-1_to_-2": ["N8–Hf1 2.864 → 2.934", "Si3–Si1 2.325 → 2.394", "Si3–N5 1.770 → 1.829", "N4–Si1 2.153 → 2.208", "Si2–Si1 2.413 → 2.462", "Si3–N7 1.768 → 1.810"], "columns": "atom | place at x = 0, in Å from the defect's middle | move to x = 1, in Å | moments at x = 0 and 1, in μB | Bader charges likewise", "nearest_atoms": ["Hf1 | -0.62 0.51 -1.01 | 0.04 0.01 0.04 | 0.00 0.18 | 2.12 2.03", "Si1 | 1.19 -0.39 0.82 | 0.13 0.00 0.02 | 0.00 0.26 | 0.17 -0.13", "Si2 | -0.49 -1.90 -0.03 | 0.03 0.04 0.01 | 0.00 0.02 | 1.82 1.77", "Si3 | -0.50 0.89 1.77 | -0.07 -0.06 -0.12 | 0.00 0.16 | 1.94 1.80", "N1 | -0.51 -0.28 -2.88 | -0.03 -0.01 0.00 | 0.00 0.01 | -2.23 -2.26", "N2 | -2.09 1.96 -1.20 | 0.00 0.01 -0.01 | 0.00 0.01 | -2.25 -2.26", "N3 | 0.86 1.98 -1.23 | 0.01 0.03 0.00 | 0.00 0.00 | -2.26 -2.27", "N4 | 0.42 -2.25 1.57 | 0.01 -0.02 0.00 | 0.00 0.01 | -2.38 -2.39", "N5 | 0.77 2.13 1.73 | -0.04 -0.01 -0.02 | 0.00 0.03 | -2.39 -2.38", "N6 | 2.83 -2.51 0.17 | 0.06 -0.09 -0.01 | 0.00 0.04 | -2.38 -2.40", "N7 | -1.97 1.87 1.69 | -0.04 0.04 0.08 | 0.00 0.05 | -2.38 -2.39", "N8 | -3.29 -0.52 -1.25 | -0.03 0.00 -0.01 | 0.00 0.01 | -2.39 -2.40"]}, "curves_in_HSE06": {"columns": "x | Q in u½Å | the cell's energy in eV above its own minimum, of Hf_Si–Si_N(-1) | of Hf_Si–Si_N(-2). Brackets mark a point that the curve leaves out, as one charge's electrons are changing their state there or before it, and a dash one that wasn't obtained.", "points": ["-2.29 | -3.72 | 2.597 | –", "-1.68 | -2.73 | 1.400 | –", "-1.11 | -1.80 | 0.602 | (1.657)", "-0.54 | -0.88 | 0.143 | 0.933", "0.00 | 0.00 | 0.000 | 0.430", "0.25 | 0.41 | 0.030 | 0.251", "0.50 | 0.81 | 0.120 | 0.115", "0.75 | 1.22 | 0.267 | 0.029", "1.00 | 1.62 | 0.471 | 0.000", "1.55 | 2.52 | 1.107 | 0.147", "2.10 | 3.42 | 2.007 | 0.607", "2.66 | 4.32 | 3.192 | 1.412", "3.23 | 5.25 | (4.724) | 2.613"]}, "host_crystal": {"primitive_cell_Å": ["0.0000 0.0000 -2.9061", "3.8027 -6.5865 0.0000", "-7.6055 0.0000 0.0000"], "supercell_matrix": [[0, 2, 1], [0, 1, -1], [-4, -1, 0]], "nearest_image_Å": 13.2, "means_over_directions_in_r²SCAN": {"optical_permittivity": 4.02, "static_permittivity": 7.75, "mean_longitudinal_optical_phonon_meV": 130}, "masses_of_one_band_and_valley_in_HSE06": {"electron": {"density_of_states": 0.71, "harmonic_mean": 0.47}, "hole": {"density_of_states": 1.0, "harmonic_mean": 0.96}}}, "notes_on_the_results": {"notes_with_values_in_HSE06_unless_they_name_another_method": ["In the search for starts this pair at -1 lay above its separated parts at every Fermi level, so there it isn't bound, and would last only while they can't move."]}, "run_times": ["HSE06 relaxation and search for lower electronic states in our DFT code, 3 runs (168 atoms): 24 to 27 s each on one H100.", "HSE06 in our DFT code: both charges' relaxations, the points of both curves, and the searches for lower electronic states (168 atoms): 135 s on one H100.", "HSE06 relaxation of the perfect supercell, and band edges in the primitive cell, in our DFT code (168 atoms): 27 s on one H200.", "HSE06 electron–phonon couplings with the band edges in our DFT code (168 atoms): 114 s on one H100.", "DD-r²SCAN in our DFT code: both charges' relaxations, the points of both curves, and the searches for lower electronic states (168 atoms): 180 s on one H100.", "DD-r²SCAN relaxation of the perfect supercell, and band edges in the primitive cell, in our DFT code (168 atoms): 17 s on one H200.", "HISS in our DFT code: both charges' relaxations, the points of both curves, and the searches for lower electronic states (168 atoms): 271 s on one H100.", "HISS relaxation of the perfect supercell, and band edges in the primitive cell, in our DFT code (168 atoms): 37 s on one H200.", "r²SCAN in our DFT code: both charges' relaxations, the points of both curves, and the searches for lower electronic states (168 atoms): 620 s on 32 vCPUs (Intel Xeon 6975P-C).", "r²SCAN relaxation of the perfect supercell, and band edges in the primitive cell, in our DFT code (168 atoms): 12 s on 32 vCPUs (AMD EPYC)."]}